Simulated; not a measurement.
{"formula": "BiCu2O2(PO4)", "space_group": "Pnma", "property": "magnetic ground state among collinear orders", "method": {"name": "r²SCAN", "program": "dft", "known_error": "On insulators without a U in our tests, it told rightly whether a magnet has a net moment or is an antiferromagnet in 124 of 135, missed measured ordered moments by 0.4 μB on average, and gave an order to 9 of 22 that really have none. Its competing phases and elements may have used one too. Put on one zero, their energies agreed within 0.13 meV per atom in nine of ten, but about one magnetic run in fifty ended in another state."}, "notes": ["The moments are spins alone, and a site's is that within a sphere whose radius is about 0.4 of its atom's shortest bond.", "A label such as Cu1 counts that element's sites, in the structure's order.", "The values with spin–orbit coupling rest on a further run, with no atom moved and the spins started along c. All the others leave it out.", "r²SCAN binds monovalent Cu in oxides too weakly against divalent Cu and the metal, by about 0.1 eV for each Cu atom in our test against measurement. So it makes Cu₂O unstable against CuO and Cu, though the real one is stable."], "caution": "Some of these results are doubtful; see the notes after them.", "structure": {"cell": {"a": 11.847, "b": 5.154, "c": 7.824}, "sites": [["Bi", "4c", 0.11, 0.25, 0.0255], ["Cu", "4c", 0.4131, 0.25, 0.1846], ["Cu", "4c", 0.4319, 0.25, 0.8186], ["P", "4c", 0.1976, 0.25, 0.4609], ["O", "4c", 0.2322, 0.25, 0.2724], ["O", "4c", 0.3007, 0.25, 0.5759], ["O", "8d", 0.0055, 0.5039, 0.8226], ["O", "8d", 0.1242, 0.0022, 0.4932]], "relaxed_in": "r²SCAN", "starting_structure": "a measured one from the Crystallography Open Database"}, "values": {"magnetic_order": "antiferromagnetic", "kind_of_order_is_decided_in_this_method": true, "net_moment_μB_per_formula_unit": 0.0, "site_moments_μB": {"Cu1": [0.65, -0.65], "Cu2": [0.65, -0.65], "O3": [0.17, -0.17, 0.0]}, "with_spin_orbit": {"sizes_of_spin_moments_μB": {"Cu": 0.65, "O": {"from": 0.0, "to": 0.17}}}, "without_it_on_the_same_k_points": {"sizes_of_spin_moments_μB": {"Cu": 0.65, "O": {"from": 0.0, "to": 0.17}}}, "list_of_orders": [{"order": "the ground state's order (spins opposed in all of the Cu1–Cu2 pairs at 2.86 Å, half at 3.16 Å and all of the Cu1–Cu1 pairs at 6.01 Å)", "energy_meV_per_magnetic_atom": -27}, {"order": "spins opposed in all of the Cu1–Cu2 pairs at 2.86 Å, half at 3.16 Å and none of the Cu1–Cu1 pairs at 6.01 Å", "energy_meV_per_magnetic_atom": -27}, {"order": "spins opposed in none of the Cu1–Cu2 pairs at 2.86 Å, half at 3.16 Å and none of the Cu1–Cu1 pairs at 6.01 Å", "energy_meV_per_magnetic_atom": -24}, {"order": "parallel spins", "energy_meV_per_magnetic_atom": 0}]}, "ground_state": {"method": "r²SCAN", "program": "dft", "energy_above_hull_meV_per_atom": 30}, "notes_on_the_results": {"notes": ["By their coarse meshes of k-points, the list's energies can be several meV off.", "Spins are opposed in all of the Cu1–Cu2 pairs at 2.87 Å and in half at 3.16 Å.", "This is the lowest state found from 54 collinear starts. The list's distances and energies, per Cu, are from rougher runs with fewer k-points, on the structure relaxed from parallel spins. With the two compared states relaxed and with the full k-points, this state lies 28 meV per Cu below parallel spins. The list leaves out further states, from −24 up.", "In its magnetic order, a distortion shifts atoms by up to 0.02 Å, which is averaged out in the structure that is given.", "Without a U, the gap in r²SCAN of a compound with moments on an open d shell can be several times too narrow."]}}